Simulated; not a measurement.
{"fragment": "SiI2N(CH3)2", "formula": "SiC2H6NI2", "face": "TiSi(210)", "about": "Part of a network of reactions for the thermal atomic layer deposition of TiSi on itself. The slab was cut from the crystal at rev-vdW-DF2's lattice (a = 6.520, b = 3.632, c = 4.994 Å), and is 8.2 Å thick, with its lowest 56% of atoms held and Si outermost. In rev-vdW-DF2 it had the lowest surface energy of 38 endings of 9 low-index faces that aren't polar, each in its smallest cell, at chemical potentials midway between those of the film's equilibria with its two neighbouring solids. In rev-vdW-DF2's tests of this slab with Cl, CO and an adatom, a finer k-mesh than the energies' moved an energy of adsorption by up to 0.005 eV (0.3%), a wider cell (where the site was the same) by 0.006 eV (0.4%), and more held layers by 0.03 eV (1.6%), where the percentages are of those energies' mean size.", "method": "Plane-wave PAW DFT. rev-vdW-DF2 made the structures and vibrations, from starts that learned potentials proposed, and r²SCAN+rVV10, optB88-vdW and RPBE are single points on those structures. optB88-vdW is close kin to rev-vdW-DF2, so their agreement shows little, and RPBE has no dispersion, so it binds large fragments too weakly. A star marks what is adsorbed. Each fragment is alone in its cell on a clean face, where a film that grows is crowded and rough. Energies are electronic, with no zero-point energy unless they say so. The slab is Ti32Si32, with its lowest 36 atoms held, in a cell of 0.97 nm² by 27.5 Å, with a dipole correction. Its k-mesh is 2×2 shifted for structures and 3×3 shifted for energies, which are extrapolated from a Gaussian smearing of 0.2 eV. Each energy had a search for lower electronic states. rev-vdW-DF2's also tested for a magnet, and the other methods have spin only where it found one. Free molecules and solids were relaxed in rev-vdW-DF2 too, in cells and meshes of their own, and each method has one cutoff for them and the slab. Atoms count as bonded within 1.22 times the sum of their covalent radii plus 0.1 Å, and hollows of different stacking aren't told apart. Wavenumbers are with the slab held still, so by the reduced mass the stretch of a bond to one of its atoms is too low, by up to about half where that atom is much the lighter.", "search": "The learned potential PET-MAD relaxed 112 starts, which were made by docking it at random sites. It then tried 96 changes to the lowest. Another learned potential relaxed 144 more starts. DFT relaxed 3 of the proposed structures.", "known_errors": ["Against 9 binding energies of H, O and small molecules on Ru, Rh and Ir, derived from measurements, the mean absolute error was 0.33 eV (29% of the mean size) in rev-vdW-DF2, 0.49 (43%) in r²SCAN+rVV10, 0.33 (29%) in optB88-vdW and 0.29 (25%) in RPBE. In rev-vdW-DF2, all of them were too strong. RPBE's error is mostly that of NH₃ and two alkanes, which it binds too weakly or not at all. In rev-vdW-DF2, 7 differences between them of over 0.2 eV (0.61 on average) were 25% off, and 100% had the right sign. So rev-vdW-DF2 missed our pass mark (0.2 eV and 25%, with differences under 50% off and 85% right in sign). Trends between faces are barely tested. No measured case had a halogen, a precursor or a large ligand, or was on Mo or a compound.", "A random 75 early fragments were searched again, about three times as hard and from another seed. In rev-vdW-DF2 that found a state over 0.1 eV lower (3% of a mean formation energy) in 6 of them, by at most 0.8 eV. The larger ones among them had had about 50 to 65 starts on PET-MAD, where later ones have 112."], "first_starts_that_became_something_else_on_PET-MAD": {"SiIN(CH3)2* + I*": 67, "SiN(CH3)2* + 2 I*": 8}, "formation_energy_eV": {"reaction": "2 CH4(g) + NH3(g) + SiH4(g) + 2 HI(g) → SiI2N(CH3)2* + 5.5 H2(g)", "rev-vdW-DF2": -2.21, "r²SCAN+rVV10": -1.93, "optB88-vdW": -2.31, "RPBE": 0.03, "range": "2.34 eV, 144% of their mean size (0.38 eV without RPBE)", "signs": "too near zero to tell"}, "in_rev-vdW-DF2": {"bonded": "Si to 1 Ti; I to 1 Ti (×2)", "bonds_to_the_slab_Å": {"Si10–Ti(s)": [2.49], "I11–Ti(s)": [2.81], "I12–Ti(s)": [2.86]}, "own_bonds_Å": {"C1–N5": 1.46, "N5–C6": 1.46, "N5–Si10": 1.73, "Si10–I11": 2.92, "Si10–I12": 2.73}, "bader_charge_e": -0.65, "bader_charges_e": {"C1": 0.33, "N5": -1.44, "C6": 0.35, "Si10": 1.02, "I11": -0.47, "I12": -0.45}, "work_function_eV": {"clean": 4.59, "with_it": 4.28}, "d_band_centre_of_the_bonded_atoms_when_clean_eV": 1.03, "largest_move_of_a_slab_atom_Å": 0.17, "wavenumbers_cm-1": "32 37 42 58 75 88 92 96 104 127 137 180 207 236 290 344 391 652 957 1031 1072 1118 1145 1243 1358 1409 1415 1431 1435 1455 2830 2896 2904 2941 2948 3033", "structure_Å": "C1 0.00 0.00 2.75; H2 0.67 -0.87 2.92; H3 0.14 0.39 1.72; H4 0.31 0.82 3.42; N5 -1.40 -0.32 2.98; C6 -1.71 -0.53 4.39; H7 -2.77 -0.77 4.53; H8 -1.48 0.39 4.96; H9 -1.11 -1.36 4.81; Si10 -2.42 -0.79 1.66; I11 -2.97 -3.52 2.55; I12 -4.89 0.00 2.54; Ti(s) -2.21 -0.68 -0.82; Ti(s) -2.83 -3.83 -0.25; Ti(s) -5.09 0.59 -0.25"}, "doubts": ["Some of these results are doubtful; see the notes after them."], "notes_on_the_results": {"doubts": ["In DFT 2 of its 3 starts didn't stay whole, and the lowest of those became SiIN(CH3)2* + I*, so this minimum may be a high and short-lived one, whose energy is no guide to how strongly the face binds it."]}, "run_times": ["a search for a fragment's poses with the learned potential PET-MAD (76 atoms): 677 s on 16 vCPUs (Intel Xeon).", "relaxations with a learned potential, and not DFT (76 atoms): 33 s on one shared H100.", "rev-vdW-DF2 relaxation of a slab, 4 runs (64 to 76 atoms): 52 to 249 s each on 16 vCPUs (AMD EPYC, Intel Xeon).", "rev-vdW-DF2 single point on a slab, with a search for lower electronic states, 3 runs (64 to 76 atoms): 33 to 312 s each on 16 vCPUs (AMD EPYC, Intel Xeon).", "r²SCAN+rVV10 single point on a slab, with a search for lower electronic states, 2 runs (64 to 76 atoms): 89 to 279 s each on 16 vCPUs (AMD EPYC, Intel Xeon).", "optB88-vdW single point on a slab, with a search for lower electronic states, 2 runs (64 to 76 atoms): 43 to 120 s each on 16 vCPUs (AMD EPYC, Intel Xeon).", "RPBE single point on a slab, with a search for lower electronic states, 2 runs (64 to 76 atoms): 33 to 53 s each on 16 vCPUs (AMD EPYC, Intel Xeon).", "rev-vdW-DF2 force constants of an adsorbate by finite differences in the DFT code, 2 runs (76 atoms): 449 to 480 s each on 16 vCPUs (AMD EPYC)."]}